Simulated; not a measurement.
{"formula": "Sr2BiTaO6", "space_group": "P4mm", "property": "band gap", "method": {"name": "HSE06, without phonons or spin–orbit coupling, but for the values that name the coupling", "program": "dft", "known_error": "In our tests on 25 oxides of early transition metals to which it gave 2 to 4 eV, HSE06 missed the measured gap, mostly an edge of absorption, by 0.4 eV on average, and was usually too wide."}, "notes": ["HSE06's band edges were sought on its k-mesh, at points where the ground state's bands lie at or near their edges, and where its own levels pointed to a narrower gap. So a place that symmetry doesn't fix is usually taken from those bands, and is only rough.", "The change that spin–orbit coupling makes to the gap is from HSE06 made self-consistent with it.", "Coordinates of k are in the reciprocal axes of the conventional cell."], "structure": {"cell": {"a": 5.854, "c": 4.704}, "sites": [["Sr", "2c", 0.5, 0, 0], ["Bi", "1a", 0, 0, 0.4229], ["Ta", "1b", 0.5, 0.5, 0.4256], ["O", "1a", 0, 0, 0.8958], ["O", "1b", 0.5, 0.5, 0.8178], ["O", "4d", 0.2728, 0.2728, 0.3161]], "relaxed_in": "r²SCAN", "starting_structure": "a calculated one from the Alexandria database"}, "values": {"band_gap_eV": 3.04, "gap_type": "indirect", "valence_top_at": "A", "conduction_bottom_at": "near k = (0.14, 0, 0)", "least_direct_gap_eV": 3.32, "least_direct_gap_at": "Z", "band_gap_with_spin_orbit_eV": 2.19, "least_direct_gap_with_spin_orbit_eV": 2.32}, "ground_state": {"method": "r²SCAN", "program": "dft", "energy_above_hull_meV_per_atom": 129, "band_gap_eV": 2.47, "band_gap_with_spin_orbit_eV": 1.69, "magnetic_order": "none"}, "run_times": {"this_property": ["HSE06 single point with band energies, 2 runs (10 atoms): 12 s (36 k-points, bands at 4 k-points) and 16 s (54 k-points, bands at 6 k-points) on 16 vCPUs (Intel Xeon).", "HSE06+SOC single point with band energies (10 atoms, 36 k-points, bands at 4 k-points): 78 s on 16 vCPUs (Intel Xeon).", "Together these used 28 vCPU-minutes."]}}